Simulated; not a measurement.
{"formula": "Ca5LaMg6", "space_group": "Immm", "property": "optical response and colour of a metal", "method": {"name": "r²SCAN", "program": "dft", "known_error": "In our tests on 21 metals, its reflectance near 633 nm missed the measured one by 4 percentage points in the median, but by 19 to 28 in copper, TiN and AuAl₂, and in an earlier test by 38 in VN."}, "notes": ["The spectrum is that of independent particles, without local fields or spin–orbit coupling. The free electrons' damping isn't calculated, but taken as 0.1 eV. The transitions between bands are smeared by 0.1 eV, and their lifetimes, which would smooth peaks and dips, are left out.", "A reflectance is a flat surface's at normal incidence, and the colour is that of its mirror reflection in daylight. They and ε are means over polarisations. The film is free-standing and has that mean ε, and the sunlight is AM1.5G. The sphere is far smaller than the wavelength, and a value for a range is a mean over photon energy. The dip is the lowest clear local minimum from 390 to 750 nm, and its place is only rough.", "r²SCAN misplaces the f levels of La, so the transitions from or to them are unreliable.", "The lowest plasmon is taken as the first energy at which ε₁ rises through zero with an ε₂ under 2, or under 5 if that zero is sharp. The strongest peak of energy loss can lie far higher. Over 8 eV ε₁ often grazes zero, so the plasmon can be many eV wide, and another zero could have counted. Its energy hasn't been tested against measurement."], "values": {"unscreened_plasma_energy_of_free_electrons_eV": 3.29, "polarisation_of_plasmon_and_onset": "none, as they are those of the mean ε", "lowest_plasmon_eV": 9.96, "interband_onset_eV": null, "reflectance_percent": {"450 nm": 52, "550 nm": 62, "633 nm": 58, "650 nm": 58}, "permittivity_at_633_nm": {"ε1": -6.0, "ε2": 11}, "dip_in_reflectance": {"wavelength_nm": 420, "reflectance_percent": 48}, "interband_ε2": {"0.5 eV": 75, "0.75 eV": 32, "1 eV": 19, "1.25 eV": 14, "1.5 eV": 13, "2 eV": 11, "3 eV": 6.9, "5 eV": 2.3}, "plasmonic_quality_−ε1/ε2_at_633_nm": 0.53, "colour_CIELAB": {"L*": 82, "a*": -3, "b*": 7, "C*": 8}, "sunlight_absorbed_by_an_opaque_piece_percent": 34, "daylight_through_a_10_nm_film_percent": 40, "width_of_hyperbolic_range_eV": 0.0, "absorption_of_a_small_sphere_in_water_um2_per_um3": {"400 to 700 nm": 32, "700 to 1350 nm": 7.4}, "mean_interband_ε2_from_800_to_2500_nm": 26}, "structure": {"cell": {"a": 5.633, "b": 7.909, "c": 16.946}, "sites": [["Ca", "2a", 0, 0, 0], ["Ca", "4i", 0, 0, 0.3345], ["Ca", "4j", 0.5, 0, 0.1657], ["La", "2d", 0.5, 0, 0.5], ["Mg", "4h", 0, 0.2491, 0.5], ["Mg", "8l", 0, 0.2521, 0.1674]], "relaxed_in": "r²SCAN", "starting_structure": "a calculated one from the Alexandria database"}, "ground_state": {"method": "r²SCAN", "program": "dft", "energy_above_hull_meV_per_atom": 18, "magnetic_order": "none"}, "notes_on_the_results": {"notes": ["With the transitions between bands, the lowest plasmon lies at 9.96 eV, where the mean ε₁ rises through zero and ε₂, with the free electrons' part, is 0.15.", "Up to 8 eV, the mean ε₂ of the transitions between bands has a local peak of 3.2 at 5.5 eV. It is already over 1 at 0.3 eV, the lowest energy that is looked at, so no onset is given. A clear window, in which it stays under 1 just above the plasmon, is looked for only where the plasmon lies under 5 eV.", "At 633 nm, depending on the polarisation, it reflects 58% along a, 59% along b and 56% along c, a contrast of 2 points by the unrounded values.", "Between 0.5 and 5 eV, a small sphere of it in water absorbs with its most prominent peak at 4.30 eV, where its cross-section for each volume is 175 μm² per μm³ and ε is −3.0 + 2.3i for the polarisation that absorbs most. The sphere's plasmon needs ε₁ near −3.5 and a small ε₂."]}, "run_times": {"this_property": ["r²SCAN single point with independent-particle optics (12 atoms, 160 k-points, 139 empty bands): 41 min on 4 vCPUs (AMD EPYC)."]}}